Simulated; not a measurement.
{"formula": "SrLa2Ni2", "space_group": "P4/mbm", "property": "optical response and colour of a metal", "method": {"name": "r²SCAN", "program": "dft", "known_error": "In our tests on 21 metals, its reflectance near 633 nm missed the measured one by 4 percentage points in the median, but by 19 to 28 in copper, TiN and AuAl₂, and in an earlier test by 38 in VN."}, "notes": ["The spectrum is that of independent particles, without local fields or spin–orbit coupling. The free electrons' damping isn't calculated, but taken as 0.1 eV. The transitions between bands are smeared by 0.1 eV, and their lifetimes, which would smooth peaks and dips, are left out.", "A reflectance is a flat surface's at normal incidence, and the colour is that of its mirror reflection in daylight. They and ε are means over polarisations. The film is free-standing and has that mean ε, and the sunlight is AM1.5G. The sphere is far smaller than the wavelength, and a value for a range is a mean over photon energy. The dip is the lowest clear local minimum from 390 to 750 nm, and its place is only rough.", "r²SCAN misplaces the f levels of La, so the transitions from or to them are unreliable.", "The lowest plasmon is taken as the first energy at which ε₁ rises through zero with an ε₂ under 2, or under 5 if that zero is sharp. The strongest peak of energy loss can lie far higher. Over 8 eV ε₁ often grazes zero, so the plasmon can be many eV wide, and another zero could have counted. Its energy hasn't been tested against measurement."], "values": {"unscreened_plasma_energy_of_free_electrons_eV": 2.7, "least_unscreened_plasma_energy_over_polarisations_eV": 2.61, "polarisation_of_plasmon_and_onset": "none, as they are those of the mean ε", "lowest_plasmon_eV": 10.19, "interband_onset_eV": null, "reflectance_percent": {"450 nm": 54, "550 nm": 57, "633 nm": 57, "650 nm": 58}, "permittivity_at_633_nm": {"ε1": -3.7, "ε2": 20}, "dip_in_reflectance": {"wavelength_nm": 440, "reflectance_percent": 53}, "interband_ε2": {"0.5 eV": 69, "0.75 eV": 43, "1 eV": 30, "1.25 eV": 31, "1.5 eV": 23, "2 eV": 20, "3 eV": 12, "5 eV": 3.5}, "plasmonic_quality_−ε1/ε2_at_633_nm": 0.18, "colour_CIELAB": {"L*": 80, "a*": 0, "b*": 3, "C*": 3}, "sunlight_absorbed_by_an_opaque_piece_percent": 41, "daylight_through_a_10_nm_film_percent": 25, "width_of_hyperbolic_range_eV": 0.0, "absorption_of_a_small_sphere_in_water_um2_per_um3": {"400 to 700 nm": 18, "700 to 1350 nm": 5.6}, "mean_interband_ε2_from_800_to_2500_nm": 37}, "structure": {"cell": {"a": 8.077, "c": 4.072}, "sites": [["Sr", "2a", 0, 0, 0], ["La", "4h", 0.1526, 0.6526, 0.5], ["Ni", "4g", 0.3892, 0.8892, 0]], "relaxed_in": "r²SCAN", "starting_structure": "a calculated one from the Alexandria database"}, "ground_state": {"method": "r²SCAN", "program": "dft", "energy_above_hull_meV_per_atom": 158, "magnetic_order": "none"}, "notes_on_the_results": {"notes": ["The free electrons' plasma energy is 2.70 eV (2.6 across c and 2.9 along c). The mean ε₁ first rises through zero at 1.14 eV, but with an ε₂ of 29 that is too damped to count as a plasmon. The lowest zero that is sharp, or has little loss, is the plasmon at 10.19 eV.", "The mean ε₂ of the transitions between bands is already over 1 at 0.3 eV, the lowest energy that is looked at, so no onset is given. A clear window, in which it stays under 1 just above the plasmon, is looked for only where the plasmon lies under 5 eV.", "At 633 nm, depending on the polarisation, it reflects 55% across c and 63% along c, a contrast of 8 points.", "The absorption of a small sphere of it in water has no strong, clear peak between 0.5 and 5 eV, but rises to 139 μm² per μm³ by 5 eV. The sphere's plasmon needs ε₁ near −3.5 and a small ε₂.", "From 1.06 eV to 1.27 eV, ε₁ is negative for one polarisation and positive for another, and that is the widest of several such stretches. But to count as hyperbolic it has to be larger in size than ε₂ in both, and no such range is 0.05 eV wide. Within that stretch it comes nearest at 1.20 eV, where ε is 2.7 + 30i across c and −2.8 + 30i along c."]}, "run_times": {"this_property": ["r²SCAN single point with independent-particle optics (10 atoms, 216 k-points, 221 bands, k·p interpolation between the k-points): 2.9 min on 4 vCPUs (Intel Xeon)."]}}